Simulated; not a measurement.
{"formula": "ScRhF6", "space_group": "R-3", "property": "point defect", "of": {"defect": "Zr on Sc's site"}, "method": {"name": "r²SCAN supercell at one k-point, searched from several starting structures in PBEsol, corrected for its size, and set against HSE06's band edges", "program": "VASP 6.6.1, with our DFT code for the band edges and the permittivity, and pydefect 0.10.1 for the correction", "known_error": "Twenty donors' levels were 0.15 eV from measured ones on average, but the seven deeper than 0.1 eV were 0.4 off and the worst 1.4; formation energies were 0.5 eV off for Schottky and Frenkel pairs, nearly all in halides, and a like calculation of neutral oxygen vacancies was 0.8 eV off."}, "notes": ["Charges from +1 to −1 were calculated, in a supercell of 64 atoms whose images lie 10.2 Å apart. There, at one k-point, VASP relaxed seven defect structures with PBEsol, and then, with r²SCAN, the best at each charge that the defect held. A relaxation stops, often at its first step in the second functional, once it is predicted to gain under 4 meV more in the first or 8 meV in the second, and that gain is counted. One that runs out of steps may have up to 50 meV left. The size correction (after Kumagai and Oba) uses a static permittivity of 6.0 to 6.7 by axis.", "Only the nearest neighbours are listed, so longer bonds may be left out.", "The remaining notes are on the crystal's structure and ground state.", "In our tests on compounds of Rh, Ir, Pd, Pt or Au with oxygen or a halogen, the gap in r²SCAN was typically 30 to 50% narrower than HSE06's, which may itself be too wide."], "caution": "Some of these results are doubtful; see the notes after them.", "structure": {"cell": {"a": 5.121, "c": 13.945}, "sites": [["Sc", "3a", 0, 0, 0], ["Rh", "3b", 0, 0, 0.5], ["F", "18f", 0.0053, 0.3712, 0.2494]], "relaxed_in": "r²SCAN", "starting_structure": "a calculated one, made by putting other elements into a structure from the Materials Project or the Crystallography Open Database and relaxing it with the learned potential PET-OMat"}, "values": {"stable_charges": null, "transition_levels": null, "formation_energy_with_fermi_level_at_valence_band_top_eV": null, "formation_energy_with_fermi_level_in_mid_gap_eV": null}, "ground_state": {"method": "r²SCAN", "program": "our DFT code", "energy_above_hull_meV_per_atom": 22, "magnetic_order": "none"}, "notes_on_the_results": {"notes": ["The band edges are HSE06's, by our DFT code, 4.3 eV apart. Aligned by the mean electrostatic potential, HSE06's valence-band top lies 1.22 eV below r²SCAN's, and its conduction-band bottom 0.75 eV above r²SCAN's, whose gap is 2.35 eV with the supercell's settings. Unless it is said below, a deep level stays put while those edges move, so its depth changes by that edge's shift.", "The defect's levels aren't settled, since at a charge of −1 a run didn't finish or didn't settle.", "The study goes on without counting those runs of the defect, so none of the numbers below is settled. As the Fermi level rises through the gap, the defect's charge goes from +1 to 0. (+1/0) lies 2.99 eV above the valence-band top and 1.33 eV below the conduction-band bottom. But one of the defect's orbitals is on the border between those that move with their band edge and those that don't, which leaves its donor level (between 0.58 and 1.33 eV below the conduction-band bottom) and its deepest level (between 0.58 and 1.33 eV from the nearer band edge) unsettled.", "At a charge of +1, it has 6 F at 2.02 Å, where Sc had 6 F at 2.02 Å. At a charge of 0, with one unpaired electron and 59% of the atoms' spin on two Rh, it has 6 F at 2.00 to 2.03 Å, where Sc had 6 F at 2.02 Å.", "Formation energy, not settled: 0.88 eV with the Fermi level in mid-gap (−1.28 eV at the valence-band top and 1.71 eV at the conduction-band bottom), under the conditions of growth that favour the defect most, with chemical potentials, counted from the elements at 0 K, of −10.60 eV for Zr and −9.78 eV for Sc, in equilibrium with elemental Rh, solid RhF₃ from the Materials Project and solid ScZr₃F₁₅ (structure by analogy). Where the energy is below zero, the defect would form until it had moved the Fermi level. These energies put the crystal 22 meV per atom above its competing phases, which is within the functional's error, so the chemical potentials are those at which those phases coexist.", "At a charge of 0 the defect can capture a hole from the valence-band top, which frees 2.99 eV. Its luminescence isn't settled, since its level (+1/0) turns on whether one of its orbitals moves with a band edge, which is in doubt, so these numbers are only for information. The atoms then move, by 1.0 amu^½ Å in mass-weighted distance, and give 0.55 eV to phonons, so the emission peaks at 2.44 eV. Of that relaxation, 0.30 eV is the correction for the cell's size, mostly for the ions' polarisation beyond it. The motion and its forces are only those within the cell. By the forces that set off that motion, the phonons' mean energy is 67 meV, and so the Huang–Rhys factor is 8.1. That makes the band 0.45 eV wide at half its height in the cold, and 0.49 eV at 300 K. The two states' parabolas cross 2.7 eV up, which is the classical barrier to capture without light. Any error in HSE06's gap passes into these energies.", "At a charge of −1 at least one starting structure didn't settle, or rearranged the whole cell, and is left out. Where Zr has a partly filled d or f shell, its levels are less sure, since r²SCAN misplaces such a shell."]}, "run_times": {"this_property": ["Our DFT code, r²SCAN single point (8 atoms, 98 k-points): 6 s on 4 vCPUs (Intel Xeon).", "Our DFT code, HSE06 single point with band energies (8 atoms, 98 k-points, bands at 3 k-points): 28 s on 16 vCPUs (Intel Xeon).", "Our DFT code, r²SCAN single point with band energies (8 atoms, 6×6×6 k-mesh, bands at 4 k-points): 6 s on 4 vCPUs (Intel Xeon).", "Our DFT code, r²SCAN DFPT Γ-point phonons, permittivity and Born charges with their ground state (8 atoms, 162 k-points, 648-point k-mesh for the field's response in a reduced basis): 2.9 min on 16 vCPUs (Intel Xeon).", "pydefect, finite-size charge corrections, 8 runs: 2 to 3 s each on 4 vCPUs (AMD EPYC), summing to 20 s.", "Its runs, timed or not, include those on the perfect crystal, and any on an element, but not those behind its hull of competing phases."]}}